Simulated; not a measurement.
{"formula": "C13H18N4S", "space_group": "P-1", "property": "relaxed structure and formation energy", "method": {"name": "r²SCAN+rVV10", "program": "dft", "known_error": "On molecular and organic crystals with hydrogen in our tests, none with a Hubbard U, it put 14 formation energies 0.1 eV per atom below their measured enthalpies, and made volumes 5% too small, on average. Its competing phases and elements may have used any of our builds. Put on one zero, their energies agreed within 0.13 meV per atom in nine of ten, but about one magnetic run in fifty ended in another state."}, "notes": ["The hull is built from a list of measured and predicted phases of these elements, in the same method. Most of those were relaxed by a learned potential and then loosely by DFT, which in a few left the potential's cell as it was.", "The formation energy leaves out zero-point energy, which matters with so much hydrogen.", "The cohesive energy is relative to free atoms, and not to free molecules.", "An organic compound can lie far above the hull and still keep, since its bonds change only over high barriers.", "The groups are judged by their atoms' distances, and leave out bonds to metals.", "A label such as C1 counts that element's sites, in the structure's order.", "The formation energy is relative to graphite, H₂ molecules, N₂ molecules and orthorhombic S₈.", "Our list of phases has no other structure of this formula, so none was compared.", "In a crystal of molecules, the gap in r²SCAN+rVV10 was typically 35 to 45% narrower than by G₀W₀ in our tests."], "values": {"formation_energy_eV_per_atom": -0.042, "energy_above_hull_meV_per_atom": 190, "cohesive_energy_eV_per_atom": 4.61, "band_gap_eV": 3.76, "gap_is_direct": false, "least_direct_gap_eV": 3.77, "density_g_per_cm3": 1.34, "volume_Å3_per_atom": 9.06, "magnetic_order": "none", "covalent_groups_of_non_metals_per_formula_unit": {"C13H18N4S": 1}, "dimensions_of_bonding": 0, "is_polar": false, "nearest_neighbours_Å": {"C–H": 1.09, "N–N": 1.27, "C–N": 1.36, "C–C": 1.39, "C–S": 1.66}, "neighbours": {"C1 and C2": "1 H at 1.09 Å and 2 C at 1.39 Å (C–C–C 122 to 123°)", "C3, C4, C5 and C7": "3 C at 1.39 to 1.52 Å", "C6, C8, C11 and C13": "3 H at 1.09 to 1.10 Å and 1 C at 1.50 to 1.52 Å", "C9": "3 H at 1.09 Å and 1 N at 1.44 Å", "C10": "2 N at 1.36 Å (102° apart) and 1 S at 1.66 Å", "C12": "1 H at 1.09 Å, 1 N at 1.46 Å and 2 C at 1.52 Å", "H1, H2, H3, H4, H5, H6, H7, H8, H9, H10, H11, H12, H13, H14, H15, H16, H17 and H18": "1 C at 1.09 to 1.10 Å", "N1 and N2": "1 N at 1.35 Å and 2 C at 1.36 to 1.46 Å", "N3 and N4": "2 N at 1.27 to 1.35 Å (108° apart)", "S": "1 C at 1.66 Å"}, "lowest_mixture_of_other_formulas": [{"formula": "C", "share_of_atoms": 0.333}, {"formula": "(NH4)2S", "space_group": "Fm-3m", "share_of_atoms": 0.306, "formation_energy_eV_per_atom": -0.377, "structure_is_from": "OQMD"}, {"formula": "NH3", "space_group": "P2_13", "share_of_atoms": 0.222, "formation_energy_eV_per_atom": -0.365, "structure_is_from": "the Materials Project"}, {"formula": "CH4", "space_group": "I-43m", "share_of_atoms": 0.139, "formation_energy_eV_per_atom": -0.258, "structure_is_from": "the Materials Project"}], "energy_above_that_mixture_meV_per_atom": 190}, "structure": {"cell": {"a": 7.474, "b": 8.677, "c": 11.246, "alpha": 84.07, "beta": 78.96, "gamma": 65.69}, "sites": [["C", "2i", 0.0381, 0.4925, 0.3114], ["C", "2i", 0.0584, 0.7288, 0.3889], ["C", "2i", 0.1061, 0.159, 0.6613], ["C", "2i", 0.1303, 0.4008, 0.7373], ["C", "2i", 0.1338, 0.5548, 0.3763], ["C", "2i", 0.1636, 0.9729, 0.649], ["C", "2i", 0.2034, 0.2247, 0.7241], ["C", "2i", 0.2315, 0.4786, 0.8007], ["C", "2i", 0.276, 0.7284, 0.0974], ["C", "2i", 0.2941, 0.9704, 0.9598], ["C", "2i", 0.3117, 0.4396, 0.4314], ["C", "2i", 0.3966, 0.1141, 0.7696], ["C", "2i", 0.4256, 0.939, 0.3327], ["H", "2i", 0.0937, 0.357, 0.3001], ["H", "2i", 0.0859, 0.9544, 0.5826], ["H", "2i", 0.1302, 0.7799, 0.4398], ["H", "2i", 0.1568, 0.6161, 0.7969], ["H", "2i", 0.1186, 0.9169, 0.7352], ["H", "2i", 0.1228, 0.744, 0.0999], ["H", "2i", 0.2296, 0.438, 0.8963], ["H", "2i", 0.2945, 0.3245, 0.4694], ["H", "2i", 0.3227, 0.901, 0.6216], ["H", "2i", 0.2814, 0.7937, 0.1733], ["H", "2i", 0.3736, 0.5949, 0.1004], ["H", "2i", 0.3871, 0.4449, 0.7591], ["H", "2i", 0.2874, 1.0118, 0.2974], ["H", "2i", 0.3329, 0.5019, 0.5038], ["H", "2i", 0.4467, 0.4009, 0.3633], ["H", "2i", 0.4203, 0.1872, 0.8339], ["H", "2i", 0.4186, 0.8241, 0.3786], ["H", "2i", 0.4409, 1.0141, 0.399], ["N", "2i", 0.3416, 0.8032, 0.9863], ["N", "2i", 0.3882, 0.9669, 0.8429], ["N", "2i", 0.4596, 0.7081, 0.8914], ["N", "2i", 0.4892, 0.807, 0.8054], ["S", "2i", 0.1639, 0.1359, 0.048]], "relaxed_in": "r²SCAN+rVV10", "before_relaxation": {"source": "a measured one from the Crystallography Open Database", "space_group": "P-1", "cell": {"a": 7.72, "b": 8.727, "c": 11.731, "alpha": 82.55, "beta": 79.59, "gamma": 67.37}, "sites": [["C", "2i", 0.044, 0.4969, 0.304], ["C", "2i", 0.0555, 0.7278, 0.3836], ["C", "2i", 0.1039, 0.1638, 0.664], ["C", "2i", 0.1171, 0.4015, 0.744], ["C", "2i", 0.1336, 0.5581, 0.3697], ["C", "2i", 0.1683, 0.9797, 0.6452], ["C", "2i", 0.1942, 0.2299, 0.7287], ["C", "2i", 0.2073, 0.4833, 0.8118], ["C", "2i", 0.2765, 0.7176, 0.0899], ["C", "2i", 0.2904, 0.9669, 0.9581], ["C", "2i", 0.3057, 0.4459, 0.4228], ["C", "2i", 0.3796, 0.1233, 0.7751], ["C", "2i", 0.4481, 0.9209, 0.3206], ["H", "2i", 0.0939, 0.3839, 0.292], ["H", "2i", 0.1082, 0.9662, 0.5844], ["H", "2i", 0.1128, 0.7715, 0.4272], ["H", "2i", 0.1314, 0.5997, 0.8153], ["H", "2i", 0.1339, 0.9222, 0.7157], ["H", "2i", 0.1407, 0.7545, 0.1033], ["H", "2i", 0.2142, 0.4318, 0.8891], ["H", "2i", 0.2687, 0.3809, 0.4881], ["H", "2i", 0.3035, 0.9346, 0.6236], ["H", "2i", 0.3199, 0.7441, 0.1538], ["H", "2i", 0.3299, 0.5995, 0.0831], ["H", "2i", 0.3326, 0.4695, 0.7733], ["H", "2i", 0.3358, 0.9873, 0.287], ["H", "2i", 0.3645, 0.5118, 0.4483], ["H", "2i", 0.3938, 0.3731, 0.3662], ["H", "2i", 0.4005, 0.1924, 0.8267], ["H", "2i", 0.435, 0.8205, 0.358], ["H", "2i", 0.4658, 0.9824, 0.3768], ["N", "2i", 0.3355, 0.8006, 0.9833], ["N", "2i", 0.3747, 0.9727, 0.8463], ["N", "2i", 0.4451, 0.712, 0.8915], ["N", "2i", 0.4705, 0.816, 0.8094], ["S", "2i", 0.1721, 0.1226, 0.0444]]}}, "measured": ["Measured at 296 K: a = 7.720 Å, b = 8.727 Å, c = 11.731 Å, α = 82.55°, β = 79.59° and γ = 67.37° (Siddaraju and Prabhu, ACS omega, 2018; COD 4515998). The relaxed volume is 8.9% smaller. In the measured cell, the relaxed fractional coordinates put every atom but H within 0.23 Å of its measured place, and every H within 0.66 Å. A measured place of H is often rough, above all where it was found with X-rays, which hardly see H and put it too near the atom that it is bonded to."], "notes_on_the_results": {"notes": ["DFT reaches this structure both by itself and after a learned potential has taken the relaxation's first steps. No distortion of lower symmetry was looked for, except any that an order of spins or orbitals brings, so the crystal may be unstable against one.", "Its volume ends 9% smaller than in the measured structure from which it began. The calculation leaves out thermal and zero-point expansion.", "The strongest bonds, judged by their lengths, form separate C₁₃H₁₈N₄S groups, and the shortest contact between those is H–H at 2.21 Å. Between atoms other than H it is C–N at 3.31 Å.", "No moments survive from a start with parallel spins.", "The band gap is indirect, from the zone-boundary point k = (0, 0.5, 0) to a point near k = (0.39, 0.27, 0.46). The least direct gap lies at a point near k = (0.2, 0.02, 0.39). Here k is in the reciprocal axes of the conventional cell."]}, "run_times": {"relaxation_and_ground_state": ["The learned potential PET-MAD, first guess at the structure, which DFT may not use (72 atoms): 58 s on 4 vCPUs (Intel Xeon).", "r²SCAN+rVV10 single point, 2 runs (72 atoms, 18 k-points, spin-polarised): 14 to 25 s each on 16 vCPUs (AMD EPYC).", "r²SCAN+rVV10 relaxation, 4 runs (72 atoms): from 18 s (12 k-points, 8 steps) to 36 s (18 k-points, 14 steps) on 16 vCPUs, summing to 1.8 min.", "r²SCAN+rVV10 single point with band energies, 3 runs (72 atoms, 18 k-points): from 11 s (bands at 15 k-points) to 33 s (bands at 96 k-points) on 16 vCPUs (AMD EPYC), summing to 63 s.", "Together these used 60 vCPU-minutes."]}}